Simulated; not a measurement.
{"formula": "Rb2TiBr5Cl", "space_group": "I4mm", "property": "refractive index and optical absorption", "method": {"name": "r²SCAN+rVV10 by independent particles, moved to HSE06's gap, without excitons, local fields, phonons or spin–orbit coupling", "program": "dft", "known_error": "In our tests on 54 crystals with direct gaps over 1.2 eV, it missed the refractive index measured below the gap by 3% on average, while Abbe numbers were about a quarter too high, and absorption near the edge was often only half the measured."}, "notes": ["The onsets share the error of HSE06's gap. We have no test on such crystals, and in our tests on other compounds of early transition metals HSE06 was usually wider than the measured gap, mostly an edge of absorption, by 0.4 to 1.0 eV.", "Coordinates of k are in the reciprocal axes of the conventional cell.", "The remaining notes are on the crystal's structure and ground state.", "The gap of a halide in r²SCAN+rVV10 is typically 25 to 35% too narrow, by our tests."], "caution": "Some of these results are doubtful; see the notes after them.", "values": {"refractive_index_at_long_wavelengths": 2.02, "electronic_permittivity": 4.07, "refractive_index_at_589_nm": 2.19, "refractive_index_at_589_nm_by_polarisation": {"across c": 2.2, "along c": 2.15}, "birefringence_at_long_wavelengths": 0.036, "birefringence_at_589_nm": 0.053, "abbe_number": null, "onset_of_direct_absorption_at_1_per_μm_eV": 2.7, "onset_above_band_gap_eV": 0.12, "onset_of_direct_absorption_at_10_per_μm_eV": 3.01, "direct_absorption_at_589_nm_per_μm": 0, "efficiency_of_an_ideal_solar_cell_0.5_μm_thick_by_direct_absorption_percent": 8.7}, "structure": {"cell": {"a": 7.327, "c": 10.229}, "sites": [["Rb", "4b", 0, 0.5, 0], ["Ti", "2a", 0, 0, 0.2468], ["Br", "2a", 0, 0, 0.4924], ["Br", "8c", 0.2428, 0.2428, 0.25], ["Cl", "2a", 0, 0, 0.0191]], "relaxed_in": "r²SCAN+rVV10", "starting_structure": "a calculated one from the Alexandria database"}, "ground_state": {"method": "r²SCAN+rVV10", "program": "dft", "energy_above_hull_meV_per_atom": 2, "magnetic_order": "none"}, "notes_on_the_results": {"notes": ["Every transition is moved up by 0.91 eV, which makes the least direct gap 2.61 eV, as in HSE06. The band gap in HSE06 is 2.58 eV, and without phonons nothing is absorbed between the two.", "The transition across r²SCAN+rVV10's least direct gap, at the zone-boundary point k = (0, 0, 1), is forbidden or nearly so: its Kane energy 2|p|²/m is under 0.01 eV. The first transition at that point whose mean Kane energy is 1 eV or more lies 0.52 eV higher.", "The polarisations' onsets lie close together: their spread, from where one reaches 1 per μm to where all do, is 0.05 eV.", "Up to 10 eV, the mean ε₂, smoothed by 0.1 eV, has peaks of 5.2 at 3.2 eV, 3.7 at 5.0 eV, 2.7 at 6.7 eV and 4.3 at 9.4 eV.", "The mean index rises by 0.2224 from 656 to 486 nm, for an Abbe number of 5.3, which doesn't count, since the crystal absorbs at or near those wavelengths.", "Sunlight (AM1.5G) offers 5.3 mA/cm² above the band gap of 2.58 eV, of which a film 500 nm thick on a mirror, with no reflection at its front, absorbs 4.1. With only the radiative loss of a perfect absorber with that gap, a film's efficiency would be 8.7%.", "Spin–orbit coupling, which is left out, narrows the band gap by 0.08 eV, and may move the onsets by as much."]}, "run_times": {"this_property": ["HSE06 single point with band energies (9 atoms, 75 k-points, bands at 6 k-points): 19 s on 16 vCPUs (AMD EPYC).", "r²SCAN+rVV10 single point with independent-particle optics (9 atoms, 75 k-points, 90 bands, k·p interpolation between the k-points): 79 s on 4 vCPUs (Intel Xeon).", "r²SCAN+rVV10 single point with independent-particle optics (9 atoms, 75 k-points, 1 k-point for the optics, 23 empty bands): 28 s on 4 vCPUs (Intel Xeon).", "Together these used 12 vCPU-minutes."]}}